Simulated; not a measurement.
{"formula": "Cs3Al2As3", "space_group": "P2_1/m", "property": "relaxed structure and formation energy", "method": {"name": "r²SCAN+rVV10", "program": "dft"}, "notes": ["A learned potential took the relaxation's first steps, and DFT finished it. No distortion of lower symmetry was looked for, except any that an order of spins or orbitals brings, so the crystal may be unstable against one.", "The hull is built from a list of measured and predicted phases of these elements, in the same method. Most of those were relaxed by a learned potential and then loosely by DFT, which in a few left the potential's cell as it was.", "A label such as Cs1 counts that element's sites, in the structure's order.", "The formation energy is relative to bcc Cs, fcc Al and grey As.", "Our list of phases has no other structure of this formula, so none was compared.", "The gap in r²SCAN+rVV10 is typically 20 to 30% too narrow, by our tests."], "values": {"formation_energy_eV_per_atom": -0.756, "energy_above_hull_meV_per_atom": 0, "cohesive_energy_eV_per_atom": 3.13, "band_gap_eV": 1.48, "gap_is_direct": true, "least_direct_gap_eV": 1.48, "density_g_per_cm3": 4.49, "volume_Å3_per_atom": 31.31, "magnetic_order": "none", "dimensions_of_bonding": 3, "is_polar": false, "nearest_neighbours_Å": {"Al–As": 2.45, "Cs–As": 3.5}, "neighbours": {"Cs1": "5 As at 3.50 to 3.69 Å [distorted CsAs₅ trigonal bipyramid]", "Cs2": "6 As at 3.62 to 4.17 Å, 6 Cs at 3.83 to 4.16 Å and 2 Al at 4.09 Å [1 more As at 4.89 Å]", "Cs3": "7 As at 3.55 to 4.14 Å, 5 Cs (2 at 3.82, 1 at 4.00 and 2 at 4.11 Å) and 4 Al (2 at 4.15 and 2 at 4.19 Å) [1 more As at 4.87 Å]", "Al": "4 As at 2.45 to 2.58 Å and 2 Al at 3.01 Å [AlAs₄ tetrahedron, angles 102 to 116°]", "As1": "4 Al (2 at 2.57 and 2 at 2.58 Å) and 4 Cs (1 at 3.50, 1 at 3.68 and 2 at 3.74 Å)", "As2": "2 Al at 2.45 Å (76° apart) and 7 Cs at 3.55 to 4.14 Å", "As3": "2 Al at 2.47 Å (75° apart) and 7 Cs (5 at 3.62 to 3.69 and 2 at 4.17 Å)"}, "shortest_distances_of_other_pairs_Å": {"Cs–Al": 3.95}, "lowest_mixture_of_other_formulas": [{"formula": "Cs3AlAs2", "space_group": "P2_1/c", "share_of_atoms": 0.75, "formation_energy_eV_per_atom": -0.688, "structure_is_from": "the Materials Project"}, {"formula": "AlAs", "space_group": "F-43m", "share_of_atoms": 0.25, "formation_energy_eV_per_atom": -0.608, "structure_is_from": "the Materials Project"}], "energy_above_that_mixture_meV_per_atom": -88}, "structure": {"cell": {"a": 8.093, "b": 6.022, "c": 10.904, "beta": 109.52}, "sites": [["Cs", "2e", 0.0284, 0.25, 0.1454], ["Cs", "2e", 0.3482, 0.25, 0.9396], ["Cs", "2e", 0.9632, 0.25, 0.5957], ["Al", "4f", 0.49, 0.0002, 0.3498], ["As", "2e", 0.3262, 0.25, 0.4638], ["As", "2e", 0.6704, 0.25, 0.2703], ["As", "2e", 0.7083, 0.25, 0.8128]], "relaxed_in": "r²SCAN+rVV10", "before_relaxation": {"source": "a guess, made by putting other elements into another crystal's structure, and relaxing or resizing it with learned potentials", "space_group": "P2_1/m", "cell": {"a": 8.097, "b": 6.117, "c": 11.048, "beta": 109.91}, "sites": [["Cs", "2e", 0.029, 0.25, 0.147], ["Cs", "2e", 0.3504, 0.25, 0.93], ["Cs", "2e", 0.9585, 0.25, 0.5896], ["Al", "4f", 0.4864, 0.0001, 0.3509], ["As", "2e", 0.3281, 0.25, 0.4664], ["As", "2e", 0.6602, 0.25, 0.2679], ["As", "2e", 0.7153, 0.25, 0.8078]]}}, "notes_on_the_results": {"notes": ["Through its 4 As, Al shares edges with 3 Al, and corners with 2 Al (Al–As–Al 118°). That count leaves out Cs.", "No moments survive from a start with parallel spins.", "The band gap is direct, at the zone-boundary point k = (0.5, 0, 0). Here k is in the reciprocal axes of the conventional cell."], "on_the_method": {"known_error": "On compounds with a large volume per atom in our tests, it missed measured formation enthalpies by 0.06 eV per atom and volumes by 1.7% on average. Its competing phases and elements may have used any of our builds. Put on one zero, their energies agreed within 0.13 meV per atom in nine of ten, but about one magnetic run in fifty ended in another state."}}, "run_times": {"relaxation_and_ground_state": ["The learned potential PET-MAD, first guess at the structure, which DFT may not use (16 atoms): 10 s on 4 vCPUs (AMD EPYC).", "r²SCAN+rVV10 single point, 2 runs (16 atoms): 9 s (24 k-points, spin-polarised) and 10 s (72 k-points) on 16 vCPUs (AMD EPYC).", "r²SCAN+rVV10 relaxation (16 atoms, 24 k-points, 5 steps): 8 s on 16 vCPUs (AMD EPYC).", "r²SCAN+rVV10 single point with band energies, 2 runs (16 atoms, 24 k-points): 7 s (bands at 23 k-points) and 16 s (bands at 60 k-points) on 16 vCPUs.", "Together these used 14 vCPU-minutes."]}}